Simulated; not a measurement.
{"formula": "AuOF", "space_group": "R-3", "property": "point defect", "of": {"defect": "interstitial O"}, "method": {"name": "r²SCAN supercell at one k-point, searched from several starting structures in PBEsol, corrected for its size, and set against HSE06's band edges", "program": "VASP 6.6.1, with our DFT code for the band edges and the permittivity, and pydefect 0.10.1 for the correction"}, "notes": ["Charges from +2 to −2 were calculated, in a supercell of 72 atoms whose images lie 11.3 Å apart. There, at one mean-value k-point, away from Γ, VASP relaxed 27 defect structures with PBEsol, and then, with r²SCAN, the best at each charge that the defect held. A relaxation stops, often at its first step in the second functional, once it is predicted to gain under 4 meV more in the first or 8 meV in the second, and that gain is counted. One that runs out of steps may have up to 50 meV left. The size correction (after Kumagai and Oba) uses a static permittivity of 4.9 to 5.1 by axis.", "The band edges are HSE06's, by our DFT code, 3.2 eV apart. Aligned by the mean electrostatic potential, HSE06's valence-band top lies 0.87 eV below r²SCAN's, and its conduction-band bottom 0.53 eV above r²SCAN's, whose gap is 1.83 eV with the supercell's settings. These values leave out spin–orbit coupling, which narrows the ground state's gap by 0.03 eV. Unless it is said below, a deep level stays put while those edges move, so its depth changes by that edge's shift.", "Only its likeliest places were calculated, so a lower one may have been missed. Only the nearest neighbours are listed, so longer bonds may be left out.", "The remaining notes are on the crystal's structure and ground state.", "In our tests on compounds of Rh, Ir, Pd, Pt or Au with oxygen or a halogen, the gap in r²SCAN was typically 30 to 50% narrower than HSE06's, which may itself be too wide."], "caution": "Some of these results are doubtful; see the notes after them.", "structure": {"cell": {"a": 13.35, "c": 6.239}, "sites": [["Au", "18f", 0.0537, 0.4658, 0.1795], ["O", "18f", 0.0054, 0.5837, 0.1201], ["F", "18f", 0.0725, 0.2136, 0.7899]], "relaxed_in": "r²SCAN", "starting_structure": "a guess, made by putting other elements into another crystal's structure, and relaxing or resizing it with learned potentials"}, "values": {"stable_charges": null, "transition_levels": null, "formation_energy_with_fermi_level_at_valence_band_top_eV": null, "formation_energy_with_fermi_level_in_mid_gap_eV": null}, "ground_state": {"method": "r²SCAN", "program": "our DFT code", "energy_above_hull_meV_per_atom": 0, "magnetic_order": "none"}, "notes_on_the_results": {"notes": ["The defect's levels aren't settled, since at a charge of +2 a run didn't finish or didn't settle.", "The study goes on without counting those runs of the defect, so none of the numbers below is settled. That leaves no calculated state at a charge of +2, though one there may be stable. It may lie far lower, so any formation energy below may be far too high, and any charge beyond those that were calculated is a guess. The states that are counted give no level in the gap.", "At a charge of 0, it has 1 O at 1.39 Å, and one O atom has moved 0.7 Å off its site.", "Formation energy, not settled: 1.76 eV with the Fermi level in mid-gap (1.76 eV at the valence-band top and 1.76 eV at the conduction-band bottom), with a chemical potential, counted from the element at 0 K, of −0.38 eV for O, in equilibrium with elemental Au and solid Au₃F₈ from the Materials Project. By these energies the crystal can't form from F₂ and O₂ at 1000 K and 1 bar (−1.09 eV for F and −1.10 eV for O), so the growth that needs the least of those gases is taken, whether or not it is the best."], "on_the_method": {"known_error": "This sort of defect wasn't checked systematically, but donors' levels deeper than 0.1 eV were 0.4 eV from measured ones on average, and anion vacancies' 0.6 eV; formation energies were 0.5 eV off for Schottky and Frenkel pairs, nearly all in halides, and a like calculation of neutral oxygen vacancies was 0.8 eV off."}}, "run_times": {"this_property": ["Our DFT code, r²SCAN single point (18 atoms, 32 k-points): 9 s on 4 vCPUs (AMD EPYC).", "Our DFT code, HSE06 single point with band energies (18 atoms, 32 k-points, bands at 2 k-points): 71 s on 16 vCPUs (AMD EPYC).", "Our DFT code, r²SCAN single point with band energies (18 atoms, 80 k-points, bands at 4 k-points): 12 s on 4 vCPUs (AMD EPYC).", "Our DFT code, r²SCAN DFPT Γ-point phonons, permittivity and Born charges with their ground state (18 atoms, 54 k-points, further k-points of its own for the field's response): 44 s on 16 vCPUs (AMD EPYC).", "pydefect, finite-size charge corrections, 20 runs: 2 to 3 s each on 4 vCPUs, summing to 41 s.", "Its runs, timed or not, include those on the perfect crystal, and any on an element, but not those behind its hull of competing phases."]}}